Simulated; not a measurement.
{"formula": "Cs2RbBr3", "space_group": "P-3m1", "property": "Bader charges", "method": {"name": "r²SCAN+rVV10, with Bader's analysis of the density", "program": "our DFT code", "known_error": "In our tests on over 100 crystals, our DFT code's and VASP's mean charges of an element differed by 0.01 e in the median, and by about 0.3 e at most, in perchlorates, where our DFT code's match a calculation with all the electrons."}, "notes": ["A Bader charge is not an oxidation state: in a salt it's usually smaller, and in an alloy it also counts how the atoms share the space.", "Our own script averages the atoms' charges, and gives any maximum of the density on a bond between two like atoms of a non-metal or metalloid to those atoms.", "The remaining notes are on the crystal's structure and ground state.", "The gap of a halide in r²SCAN+rVV10 is typically 25 to 35% too narrow, by our tests."], "values": {"mean_charges_e": {"Cs": 0.83, "Rb": 0.84, "Br": -0.84}, "mean_basin_volumes_Å3": {"Cs": 40.8, "Rb": 30.2, "Br": 48.7}}, "structure": {"cell": {"a": 5.004, "c": 12.352}, "sites": [["Cs", "2d", "1/3", "2/3", 0.3265], ["Rb", "1a", 0, 0, 0], ["Br", "1b", 0, 0, 0.5], ["Br", "2d", "1/3", "2/3", 0.8473]], "relaxed_in": "r²SCAN+rVV10", "starting_structure": "a calculated one from the Open Quantum Materials Database"}, "ground_state": {"method": "r²SCAN+rVV10", "program": "our DFT code", "energy_above_hull_meV_per_atom": 32, "magnetic_order": "none"}, "notes_on_the_results": {"notes": ["The basins leave out 4% of the cell, where the density is under 0.001 electrons per bohr³."]}, "run_times": {"this_property": ["Our DFT code, r²SCAN+rVV10 single point with Bader charges (6 atoms, 144 k-points): 15 s on 4 vCPUs (Intel Xeon)."]}}